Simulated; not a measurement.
{"formula": "La2Ag3Au2", "space_group": "C2/m", "property": "Bader charges", "method": {"name": "r²SCAN, with Bader's analysis of the density", "program": "our DFT code", "known_error": "In our tests on over 100 crystals, our DFT code's and VASP's mean charges of an element differed by 0.01 e in the median, and by about 0.3 e at most, in perchlorates, where our DFT code's match a calculation with all the electrons."}, "notes": ["Sites are numbered by element in the order of the structure's list, and are given only where an element's atoms differ by 0.05 e or more.", "A Bader charge is not an oxidation state: in a salt it's usually smaller, and in an alloy it also counts how the atoms share the space.", "Our own script averages the atoms' charges, and gives any maximum of the density on a bond between two like atoms of a non-metal or metalloid to those atoms.", "Electrons between the atoms, as in an electride, count as an atom's unless the density has a maximum there.", "The values leave out spin–orbit coupling."], "values": {"mean_charges_e": {"La": 1.57, "Ag": -0.37, "Au": -1.02}, "charges_of_unlike_sites_e": {"Ag1": -0.31, "Ag2": -0.4}, "mean_basin_volumes_Å3": {"La": 22.3, "Ag": 22.2, "Au": 26.0}}, "structure": {"cell": {"a": 10.293, "b": 4.554, "c": 7.282, "beta": 107.07}, "sites": [["La", "4i", 0.368, 0, 0.2296], ["Ag", "2a", 0, 0, 0], ["Ag", "4i", 0.1149, 0, 0.4266], ["Au", "4i", 0.3333, 0, 0.787]], "relaxed_in": "r²SCAN", "starting_structure": "a calculated one from the Alexandria database"}, "ground_state": {"method": "r²SCAN", "program": "our DFT code", "energy_above_hull_meV_per_atom": 7, "magnetic_order": "none"}, "run_times": {"this_property": ["Our DFT code, r²SCAN single point with Bader charges (7 atoms, 576 k-points): 15 s on 16 vCPUs (AMD EPYC)."]}}